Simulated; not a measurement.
{"formula": "Cs2Pb(TeO3)2", "space_group": "R-3m", "property": "Bader charges", "method": {"name": "r²SCAN, with Bader's analysis of the density", "program": "our DFT code", "known_error": "In our tests on over 100 crystals, our DFT code's and VASP's mean charges of an element differed by 0.01 e in the median, and by about 0.3 e at most, in perchlorates, where our DFT code's match a calculation with all the electrons."}, "notes": ["A Bader charge is not an oxidation state: in a salt it's usually smaller, and in an alloy it also counts how the atoms share the space.", "Our own script averages the atoms' charges, and gives any maximum of the density on a bond between two like atoms of a non-metal or metalloid to those atoms.", "The values leave out spin–orbit coupling.", "The remaining notes are on the crystal's structure and ground state.", "The gap in r²SCAN is typically 20 to 30% too narrow, by our tests.", "With spin–orbit coupling a gap in r²SCAN is usually too narrow, so it needn't be nearer the real one than the gap without."], "structure": {"cell": {"a": 6.301, "c": 21.352}, "sites": [["Cs", "6c", 0, 0, 0.1926], ["Pb", "3a", 0, 0, 0], ["Te", "6c", 0, 0, 0.3741], ["O", "18h", 0.154, 0.846, 0.588]], "relaxed_in": "r²SCAN", "starting_structure": "a calculated one, made by putting other elements into a structure from the Materials Project or the Crystallography Open Database and relaxing it with the learned potential PET-OMat"}, "values": {"mean_charges_e": {"Cs": 0.88, "Pb": 1.42, "Te": 2.14, "O": -1.24}, "mean_basin_volumes_Å3": {"Cs": 34.0, "Pb": 22.1, "Te": 22.0, "O": 18.4}}, "ground_state": {"method": "r²SCAN", "program": "our DFT code", "energy_above_hull_meV_per_atom": 10, "magnetic_order": "none"}, "run_times": {"this_property": ["Our DFT code, r²SCAN single point with Bader charges (11 atoms, 196 k-points): 9 s on 4 vCPUs (AMD EPYC)."]}}